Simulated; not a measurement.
{"formula": "Na2BiPaO6", "space_group": "R3", "property": "effective masses", "method": {"name": "r²SCAN without spin–orbit coupling or phonons, as the bare bands' conductivity masses, averaged over each edge's carriers at 300 K", "program": "The DFT code and BoltzTraP2 26.3.1", "known_error": "We have no test on f bands, whose masses depend strongly on the functional."}, "notes": ["A carrier's mass is the harmonic mean over directions.", "The distance to the next band is the least at one k-point, among the states within 0.1 eV of the edge.", "In reality an actinide's 5f bands are much changed by spin–orbit coupling and by correlation, which are left out, so the figures for any edge that is made of them are only a rough guide.", "Coordinates of k are in the reciprocal axes of the conventional cell.", "The remaining notes are on the crystal's structure and ground state.", "Few compounds of Pa have been made, so a missing competing phase is likelier than usual.", "Where empty 5f levels set the gap, that in r²SCAN can be far narrower than a hybrid functional's, and we haven't tested it against measurement.", "With spin–orbit coupling a gap in r²SCAN is usually too narrow, so it needn't be nearer the real one than the gap without."], "structure": {"cell": {"a": 5.761, "c": 14.637}, "sites": [["Na", "3a", 0, 0, 0], ["Na", "3a", 0, 0, 0.4995], ["Bi", "3a", 0, 0, 0.7278], ["Pa", "3a", 0, 0, 0.2284], ["O", "9b", 0.0737, 0.3359, 0.8052], ["O", "9b", 0.0788, 0.7319, 0.3071]], "relaxed_in": "r²SCAN", "starting_structure": "a calculated one from the Alexandria database"}, "values": {"electron_mass_mₑ": 1.2, "electron_masses_by_direction_mₑ": {"in the ab plane": 1.3, "along c": 0.94}, "electron_density_of_states_mass_mₑ": 2.6, "effective_density_of_conduction_states_at_300_K_per_cm3": 1e+20, "conduction_bottom_at": "zone-boundary point k = (0, 0.5, 1)", "distance_to_the_next_conduction_band_eV": 1.43, "hole_mass_mₑ": 1.1, "hole_masses_by_direction_mₑ": {"in the ab plane": 1.1, "along c": 1.1}, "hole_density_of_states_mass_mₑ": 3.3, "effective_density_of_valence_states_at_300_K_per_cm3": 1.5e+20, "valence_top_at": "zone-boundary point k = (0.5, 0, 0.5)", "distance_to_the_next_valence_band_eV": 0.23}, "ground_state": {"method": "r²SCAN", "program": "dft", "energy_above_hull_meV_per_atom": 27, "magnetic_order": "none"}, "run_times": {"this_property": ["r²SCAN single point with band energies, 2 runs (10 atoms, 4×4×4 k-mesh): 8 s (bands at 7 k-points) and 24 s (bands at 60 k-points) on 4 vCPUs (Intel Xeon).", "r²SCAN single point with band energies, 4 runs (10 atoms, 4×4×4 k-mesh): from 11 s (bands at 271 k-points) to 21 s (bands at 320 k-points) on 16 vCPUs (Intel Xeon), summing to 64 s.", "BoltzTraP2, band interpolation and Boltzmann transport (10 atoms, 4 bands, 587 irreducible k-points): 28 s on 4 vCPUs (AMD EPYC).", "Together these used 21 vCPU-minutes."]}}